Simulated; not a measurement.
{"formula": "Sc2CBi", "space_group": "P6_3/mmc", "property": "optical response and colour of a metal", "method": {"name": "r²SCAN", "program": "dft", "known_error": "In our tests on 21 metals, its reflectance near 633 nm missed the measured one by 4 percentage points in the median, but by 19 to 28 in copper, TiN and AuAl₂, and in an earlier test by 38 in VN."}, "notes": ["The spectrum is that of independent particles, without local fields or spin–orbit coupling. The free electrons' damping isn't calculated, but taken as 0.1 eV. The transitions between bands are smeared by 0.1 eV, and their lifetimes, which would smooth peaks and dips, are left out.", "A reflectance is a flat surface's at normal incidence, and the colour is that of its mirror reflection in daylight. They and ε are means over polarisations. The film is free-standing and has that mean ε, and the sunlight is AM1.5G. The sphere is far smaller than the wavelength, and a value for a range is a mean over photon energy.", "The lowest plasmon is taken as the first energy at which ε₁ rises through zero with an ε₂ under 2, or under 5 if that zero is sharp. The strongest peak of energy loss can lie far higher."], "values": {"unscreened_plasma_energy_of_free_electrons_eV": 4.34, "least_unscreened_plasma_energy_over_polarisations_eV": 1.32, "polarisation_of_plasmon_and_onset": "across c", "lowest_plasmon_eV": 6.6, "interband_onset_eV": null, "reflectance_percent": {"450 nm": 48, "550 nm": 50, "633 nm": 49, "650 nm": 49}, "permittivity_at_633_nm": {"ε1": 3.7, "ε2": 14}, "interband_ε2": {"0.5 eV": 32, "0.75 eV": 30, "1 eV": 35, "1.25 eV": 27, "1.5 eV": 10, "2 eV": 14, "3 eV": 10, "5 eV": 10}, "colour_CIELAB": {"L*": 76, "a*": -1, "b*": 2, "C*": 2}, "sunlight_absorbed_by_an_opaque_piece_percent": 45, "daylight_through_a_10_nm_film_percent": 31, "width_of_hyperbolic_range_eV": 0.29, "absorption_of_a_small_sphere_in_water_um2_per_um3": {"400 to 700 nm": 17, "700 to 1350 nm": 4.7}, "mean_interband_ε2_from_800_to_2500_nm": 27}, "structure": {"cell": {"a": 3.453, "c": 14.57}, "sites": [["Sc", "4f", "1/3", "2/3", 0.5808], ["C", "2a", 0, 0, 0], ["Bi", "2c", "1/3", "2/3", 0.25]], "relaxed_in": "r²SCAN", "starting_structure": "a calculated one, made by putting other elements into a structure from the Materials Project or the Crystallography Open Database and relaxing it with the learned potential PET-OMat"}, "ground_state": {"method": "r²SCAN", "program": "dft", "energy_above_hull_meV_per_atom": 0, "magnetic_order": "none"}, "notes_on_the_results": {"notes": ["The free electrons' plasma energy is 4.34 eV (5.2 across c and 1.3 along c). The plasmon is given for light polarised across c, where the crystal conducts best. That polarisation's ε₁ first rises through zero at 3.46 eV, but with an ε₂ of 7.7 that is too damped to count as a plasmon. The lowest zero that is sharp, or has little loss, is the plasmon at 6.60 eV. By axis, the lowest plasmons are: 6.60 eV (a zero at 3.46 eV is too damped) across c and none under 8 eV (a zero at 0.25 eV is too damped) along c.", "Up to 8 eV, the mean ε₂ of the transitions between bands has local peaks of 36 at 1.0 eV, 15 at 2.1 eV, 14 at 4.3 eV and 6.7 at 7.0 eV. For light polarised across c, the ε₂ of the transitions between bands is already over 1 at 0.3 eV, the lowest energy that is looked at, so no onset is given. A clear window, in which it stays under 1 just above the plasmon, is looked for only where the plasmon lies under 5 eV.", "At 633 nm, by axis, ε is −2.7 + 15i across c and 16 + 11i along c. Depending on the polarisation, it reflects 53% across c and 42% along c, a contrast of 12 points by the unrounded values.", "The absorption of a small sphere of it in water has no strong, clear peak between 0.5 and 5 eV, but rises to 55 μm² per μm³ by 5 eV. The sphere's plasmon needs ε₁ near −3.5 and a small ε₂.", "From 1.28 eV to 1.57 eV the crystal is hyperbolic: ε₁ is negative for one polarisation and positive for another, and in both larger in size than ε₂. The loss matters least at 1.40 eV, where ε is −25 + 17i across c and 13 + 6.5i along c. Its lower end is set by the negative ε₁, and just beyond it ε is −33 + 35i across c. Its upper end is set by the negative ε₁, and just beyond it ε is −12 + 12i across c."]}, "run_times": {"this_property": ["r²SCAN single point with independent-particle optics (8 atoms, 507 k-points, 65 empty bands): 24 min on 4 vCPUs (AMD EPYC)."]}}